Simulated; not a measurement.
{"formula": "InTe2", "space_group": "C2/m", "property": "one free layer's structure and bands, and the energy to peel it off the crystal", "method": {"name": "r²SCAN+rVV10, with HSE06 for the gap that is marked so", "program": "dft", "known_error": "In our tests its exfoliation energies lay within the wide scatter of measurements for three crystals and 35% under the one measurement for a fourth, the gaps of 11 monolayers were on average a fifth narrower than tunnelling spectra give on a substrate (which itself narrows them), and the ionisation energies of three dichalcogenides were within 0.15 eV of the usual values on a substrate, so that with the narrow gaps their affinities came out 0.4 to 0.6 eV too large, while wide-gap BN's ionisation energy was 1.5 eV too small. Those tests were all without HSE06."}, "notes": ["Here k is in the reciprocal vectors of the layer's cell.", "The layer's other figures leave out spin–orbit coupling.", "The shortest contact between the crystal's layers is Te–Te.", "The layer was relaxed with about 14 Å of vacuum between its images, keeping its symmetry, and wasn't tested for distortions or unstable vibrations. Its cell is converged to about 0.3% by its stress, with any steps made between relaxations in fixed cells.", "The space group and the ground state are the bulk crystal's, as are the sizes of the errors in the later notes, though their warnings about the method hold for the layer too."], "caution": "Some of these results are doubtful; see the notes after them.", "values": {"exfoliation_energy_meV_per_Å2": 19.0, "exfoliation_energy_meV_per_atom": 52, "layer_band_gap_eV": 0.09, "layer_gap_is_direct": false, "layer_least_direct_gap_eV": 0.33, "layer_valence_top_at": "k = (0, 0.5)", "layer_conduction_bottom_at": "k = (0.5, 0)", "layer_band_gap_hse06_eV": 0.37, "layer_band_gap_with_spin_orbit_eV": 0.1, "layer_ionisation_energy_eV": 5.16, "layer_electron_affinity_eV": 5.07, "layer_magnetic_order": "none", "layer_thickness_between_outermost_nuclei_Å": 8.86, "layer_strain_when_freed_percent": {"least": -0.5, "greatest": -0.2}, "layer_spacing_in_the_crystal_Å": 11.83, "shortest_contact_between_layers_Å": 3.89}, "structure": {"free_layer": {"layer_group_in_its_standard_setting": "c2/m11", "cell": {"a": 4.196, "b": 4.437, "gamma": 118.22}, "columns": ["element", "x", "y", "height_Å"], "atoms": [["In", 0.0382, 0.0765, -3.001], ["In", 0.9618, 0.9235, 3.001], ["Te", 0.7222, 0.4444, -4.43], ["Te", 0.4019, 0.8039, -1.133], ["Te", 0.5981, 0.1961, 1.133], ["Te", 0.2778, 0.5556, 4.43]], "relaxed_in": "r²SCAN+rVV10"}, "bulk_crystal": {"cell": {"a": 7.838, "b": 4.217, "c": 11.866, "beta": 94.67}, "sites": [["In", "4i", 0.0116, 0, 0.2472], ["Te", "4i", 0.3199, 0, 0.874], ["Te", "4i", 0.3913, 0, 0.4034]], "relaxed_in": "r²SCAN+rVV10", "starting_structure": "a calculated one from the Alexandria database"}}, "ground_state": {"method": "r²SCAN+rVV10", "program": "dft", "energy_above_hull_meV_per_atom": 81, "magnetic_order": "none"}, "notes_on_the_results": {"notes": ["Where the edges lie is less sure than the gap, since other valleys may come close.", "In HSE06, by the DFT code, at the same positions and without spin–orbit coupling, the layer's gap is 0.37 eV, indirect by 0.22 eV. The crystal's gap in HSE06 is 0.09 eV.", "In the DFT code's r²SCAN+rVV10, the layer's gap is 0.10 eV with spin–orbit coupling and 0.09 eV without. The gaps alone don't show whether it has inverted the bands.", "The remaining notes are on the crystal's structure and ground state.", "The ground state's bands, in r²SCAN+rVV10, touch or overlap only slightly, and that functional can close a real gap."]}, "run_times": {"this_property": ["r²SCAN+rVV10 single point, 6 runs (6 atoms, 1,014 k-points): 15 to 29 s each on 16 vCPUs (AMD EPYC), summing to 2.1 min.", "r²SCAN+rVV10 single point, 3 runs (6 atoms, cell with vacuum): from 15 s (64 k-points) to 33 s (169 k-points) on 4 vCPUs (AMD EPYC), summing to 65 s.", "r²SCAN+rVV10 relaxation in a fixed cell, 4 runs (6 atoms, 169 k-points, cell with vacuum): from 10 s to 12 s (both of those: 5 steps) on 16 vCPUs (AMD EPYC), summing to 44 s.", "r²SCAN+rVV10 single point with band energies, 4 runs (6 atoms, 64 k-points, cell with vacuum): from 11 s to 21 s (both of those: bands at 239 k-points) on 16 vCPUs (AMD EPYC), summing to 59 s.", "r²SCAN+rVV10 single point with band energies, 2 runs (6 atoms, 64 k-points, bands at 42 k-points, cell with vacuum): 18 to 19 s each on 4 vCPUs (AMD EPYC).", "HSE06 single point with band energies, 4 runs (6 atoms, 60 k-points, cell with vacuum): from 28 s (bands at 7 k-points) to 37 s (bands at 6 k-points) on 32 vCPUs (AMD EPYC), summing to 2.0 min.", "HSE06 single point with band energies, 6 runs (6 atoms, 98 k-points): from 27 s (bands at 8 k-points) to 41 s (bands at 11 k-points) on 16 vCPUs (AMD EPYC), summing to 3.5 min.", "r²SCAN+rVV10+SOC single point with band energies, 2 runs (6 atoms, 96 k-points, cell with vacuum): 31 s (bands at 12 k-points) and 32 s (with a search for the band edges over many further k-points) on 16 vCPUs (AMD EPYC).", "Together these used 3.4 vCPU-hours."]}}